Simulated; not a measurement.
{"step": "TaH2(NH2)Cp2* → TaH2Cp2* + NH2*", "abbreviations": {"Cp": "cyclopentadienyl, C5H5"}, "face": "ε-TaN(10-11)", "about": "Part of a network of reactions for the thermal atomic layer deposition of TaN on itself. The slab was cut from the crystal at rev-vdW-DF2's lattice (a = 5.210, c = 2.913 Å), and is 9.2 Å thick, with its lowest 58% of atoms held and N outermost. In rev-vdW-DF2 it had the lowest surface energy of 12 endings with the film's own formula, of 4 low-index faces that aren't polar, each in its smallest cell. In rev-vdW-DF2's tests of this slab with Cl, CO and an adatom, a finer k-mesh than the energies' moved an energy of adsorption by up to 0.02 eV (0.7%), a wider cell (where the site was the same) by 0.006 eV (0.3%), and more held layers by 0.03 eV (1.1%), where the percentages are of those energies' mean size. Vibrations are taken on a rigid slab, so by the reduced mass the stretch of a bond to one of its N, other than H's, can be a quarter or more too low. The film is taken to be this form of the crystal, though it may grow in another, or be amorphous.", "method": "Plane-wave PAW DFT in our DFT code. rev-vdW-DF2 made the structures and vibrations, from starts that learned potentials proposed, and r²SCAN+rVV10, optB88-vdW and RPBE are single points on those structures. optB88-vdW is close kin to rev-vdW-DF2, so their agreement shows little, and RPBE has no dispersion, so it binds large fragments too weakly. A star marks what is adsorbed. Each fragment is alone in its cell on a clean face, where a film that grows is crowded and rough. Energies are electronic, with no zero-point energy unless they say so. The slab is Ta84N84, with its lowest 98 atoms held, in a cell of 1.96 nm² by 27.5 Å, with a dipole correction. Its k-mesh is 2×2 shifted for structures and 2×2 shifted for energies, which are extrapolated from a Gaussian smearing of 0.2 eV. Each energy had a search for lower electronic states. rev-vdW-DF2's also tested for a magnet, and the other methods have spin only where it found one. Wavenumbers are with the slab held still, so by the reduced mass the stretch of a bond to one of its atoms is too low, by up to about half where that atom is much the lighter. Reactants and products are each at their lowest found, and apart, from runs that aren't among those timed here. Atoms count as bonded within 1.22 times the sum of their covalent radii plus 0.1 Å, and hollows of different stacking aren't told apart.", "search": "The learned potential PET-MAD began 18 scans and 40 guesses with the bonds half made, and refined the lowest, which it also tried at 24 other places. Another learned potential climbed from 32 copies of the lowest tops. DFT tried 2 of the lowest paths, and a lower one may exist. Moves between sites and conformers are taken to be faster than the step. One calculator jumped between all these structures, which is the likely cause of any warning on its trajectory's energy.", "known_errors": ["Against 15 barriers of small molecules on Ru, Rh, Ir and NiAl, derived from measurements (three are those of functionals that match molecular beams, one of them RPBE), the mean absolute error was 0.41 eV (46% of the mean size) in rev-vdW-DF2, 0.50 (55%) in r²SCAN+rVV10, 0.35 (39%) in optB88-vdW and 0.16 (18%) in RPBE. On average rev-vdW-DF2 put the 7 from the gas 0.56 eV (77%) too low, the 5 splittings on the surface 0.29 eV (31%) too low and the 3 recombinations 0.28 eV (22%) too high. In rev-vdW-DF2, 29 differences between them of over 0.2 eV (0.87 on average) were 58% off, and 86% had the right sign. So rev-vdW-DF2 missed our pass mark (0.2 eV and 25%, with differences under 50% off and 85% right in sign). RPBE met it. Trends between faces are barely tested. No measured case had a halogen, a precursor or a large ligand, or was on Mo or a silicide.", "In all 26 whole reactions that were checked against tabulated enthalpies (of metal halides, carbonyls and RuO₄), all four methods put the way from the gaseous precursor to the film too far uphill, by a mean 1.6 to 1.9 eV a molecule (47% to 57% of the mean size). Their spread doesn't show this error, and how it's shared among the steps is unknown.", "A random 162 steps were searched again on PET-MAD alone, about three times as hard and from another seed. In rev-vdW-DF2 its top was over 0.1 eV lower (about 14% of a typical barrier) in 24, and that much higher in 11. Only 10 of the lower ones were converged saddles that lead to the products, and those were at most 0.5 eV lower.", "As a test of the program alone, VASP made r²SCAN+rVV10 single points on the same structures for 1099 steps of smaller fragments without spin. Its barriers differed from our DFT code's by a mean 0.004 eV (0.6% of their mean size), and by at most 0.03."], "outcome": "The top is a saddle that was converged on DFT's forces, with a negative curvature along its mode. DFT relaxations from its two sides gave the structures before and after it. Those could stop at 0.05 eV/Å, so either may be a shelf and no true minimum.", "top_above_the_reactants_eV": {"r²SCAN+rVV10": 1.21, "optB88-vdW": 1.08, "RPBE": 0.57}, "reaction_energy_eV": {"rev-vdW-DF2": -1.24, "r²SCAN+rVV10": -1.41, "optB88-vdW": -1.15, "RPBE": -0.98, "range": "0.43 eV, 36% of their mean size (0.26 eV without RPBE)", "signs": "agree"}, "rates": {"about": "By transition-state theory, at kT/h over the highest in free energy of the top and the two sides, with no tunnelling, diffusion or count of equivalent paths. Where two fragments meet, a constant is per site, and is to be multiplied by both coverages. The adsorbate's atoms vibrate harmonically on a rigid slab, with imaginary modes and those under 50 cm⁻¹ raised to that, which understates the entropy of what is loosely bound.", "°C": [200, 300, 400], "forward": {"rev-vdW-DF2_zero_point_change_to_the_top_eV": -0.08, "rev-vdW-DF2_prefactor_over_the_top_at_300_°C_per_s": "3.4e+13", "log10_rate_constant_per_s": {"rev-vdW-DF2": [2.4, 4.4, 5.8], "r²SCAN+rVV10": [1.4, 3.6, 5.1], "optB88-vdW": [2.8, 4.7, 6.1], "RPBE": [8.2, 9.2, 9.9], "range": [6.8, 5.6, 4.8], "range_without_RPBE": [1.4, 1.1, 1.0]}}, "backward": {"rev-vdW-DF2_zero_point_change_to_the_top_eV": -0.05, "rev-vdW-DF2_prefactor_over_the_top_at_300_°C_per_s": "8.5e+13", "log10_rate_constant_per_s": {"rev-vdW-DF2": [-10.7, -6.3, -3.3], "r²SCAN+rVV10": [-13.4, -8.6, -5.2], "optB88-vdW": [-9.3, -5.2, -2.3], "RPBE": [-2.1, 0.7, 2.8], "range": [11.3, 9.3, 8.0], "range_without_RPBE": [4.1, 3.4, 2.9]}}}, "in_rev-vdW-DF2": {"apart": {"TaH2(NH2)Cp2*": "Ta to 1 N and 4 Ta; C to 1 Ta (×2); H to 1 Ta (×2); H to 2 Ta; N to 1 Ta", "TaH2Cp2*": "Ta to 2 N and 4 Ta; C to 2 Ta; C to 3 Ta; H to 1 Ta (×3); C to 1 Ta (×2)", "NH2*": "N to 2 Ta"}, "along_the_path": {"before": {"eV_against_the_top_on_the_structures_mesh": -0.62, "parting_Ta1–N24_Å": 2.38, "bonded": "Ta to 1 N and 4 Ta; C to 1 Ta (×2); H to 1 Ta (×2); H to 2 Ta; N to 1 Ta"}, "top": {"eV_against_the_top_on_the_structures_mesh": 0.0, "parting_Ta1–N24_Å": 3.51, "bonded": "Ta to 1 N and 2 Ta; C to 1 Ta; H to 1 Ta (×2); H to 2 Ta; N to 1 Ta"}, "after": {"eV_against_the_top_on_the_structures_mesh": -0.12, "parting_Ta1–N24_Å": 3.72, "bonded": "Ta to 1 N and 2 Ta; C to 1 Ta; H to 1 Ta; H to 2 Ta; N to 1 Ta"}}, "at_the_top": {"bonds_to_the_slab_Å": {"Ta1–N(s)": [2.1], "Ta1–Ta(s)": [2.94, 3.05], "C14–Ta(s)": [2.38], "H15–Ta(s)": [2.11], "H22–Ta(s)": [2.11], "H23–Ta(s)": [1.87, 2.21], "N24–Ta(s)": [2.02]}, "own_bonds_Å": {"Ta1–C2": 2.38, "Ta1–C4": 2.78, "C2–C4": 1.46, "C4–C6": 1.4, "C6–C8": 1.42, "C2–C10": 1.45, "C8–C10": 1.39, "Ta1–C12": 2.32, "Ta1–C14": 2.27, "C12–C14": 1.45, "C14–H15": 1.17, "Ta1–C16": 2.38, "C14–C16": 1.45, "Ta1–C18": 2.48, "C16–C18": 1.42, "Ta1–C20": 2.44, "C12–C20": 1.42, "C18–C20": 1.41, "Ta1–H22": 1.85, "Ta1–H23": 1.99}, "bader_charge_e": -0.8, "bader_charges_e": {"Ta1": 1.82, "C2": -0.31, "C4": -0.14, "C6": -0.06, "C8": -0.06, "C10": -0.07, "C12": -0.17, "C14": -0.38, "C16": -0.13, "C18": -0.12, "C20": -0.12, "N24": -1.21}, "work_function_eV": {"clean": 4.27, "with_it": 3.93}, "d_band_centre_of_the_bonded_atoms_when_clean_eV": 0.9, "largest_move_of_a_slab_atom_Å": 0.19, "wavenumbers_cm-1": "77i 49 58 64 92 96 119 126 144 147 164 177 190 263 288 336 347 362 505 560 572 583 602 608 630 697 718 730 763 784 795 798 810 815 824 830 838 863 871 882 892 914 971 981 1007 1029 1037 1043 1051 1059 1093 1110 1128 1197 1230 1283 1308 1352 1358 1399 1402 1406 1452 1462 1486 1572 2199 3050 3065 3100 3111 3125 3133 3140 3146 3168 3405 3499", "structure_Å": "Ta1 0.00 0.00 1.60; C2 -0.03 2.16 2.59; H3 -0.61 2.72 1.85; C4 1.42 2.17 2.59; H5 2.06 2.23 1.71; C6 1.85 2.19 3.92; H7 2.89 2.17 4.25; C8 0.71 2.21 4.77; H9 0.74 2.21 5.86; C10 -0.43 2.20 3.98; H11 -1.46 2.23 4.34; C12 1.57 -1.39 2.60; H13 2.62 -1.24 2.38; C14 0.65 -2.16 1.78; H15 1.00 -3.07 1.14; C16 -0.63 -2.12 2.48; H17 -1.53 -2.64 2.15; C18 -0.48 -1.32 3.64; H19 -1.28 -1.05 4.33; C20 0.86 -0.86 3.71; H21 1.25 -0.19 4.46; H22 -1.62 -0.62 0.97; H23 -0.77 1.35 0.35; N24 -3.15 1.53 1.51; H25 -3.85 0.84 1.79; H26 -2.90 2.12 2.30; Ta(s) 0.11 1.02 -1.27; Ta(s) 0.98 -1.78 -0.54; N(s) 1.50 0.17 0.14; Ta(s) -2.38 -1.42 -0.83; Ta(s) -2.74 2.01 -0.40"}}, "notes": ["Whatever has over nine atoms other than H is in a wider cell than the rest. Each energy is taken against its own cell's clean slab."], "doubts": ["Some of these results are doubtful; see the notes after them."], "notes_on_the_results": {"doubts": ["TaH2Cp2* has a ring that lies on the slab, and holds its Ta by only one carbon, so it's well on the way to splitting."]}, "run_times": ["a search for a fragment's poses with the learned potential PET-MAD (194 atoms): 2,933 s on 16 vCPUs (AMD EPYC).", "a search for a step's saddles with the learned potential PET-MAD (194 atoms): 3,976 s on 16 vCPUs (AMD EPYC).", "rev-vdW-DF2 search for a saddle and its ends in our DFT code, with the learned potential PET-MAD choosing the steps, 2 runs (194 atoms): 2,373 to 27,281 s each on 16 vCPUs (Intel Xeon).", "rev-vdW-DF2 relaxation of a slab in our DFT code (168 atoms): 202 s on 16 vCPUs (Intel Xeon).", "a run of our DFT code that needed more memory, 2 runs (168 to 194 atoms): 312 to 447 s each on 16 vCPUs (AMD EPYC, Intel Xeon).", "rev-vdW-DF2 single point on a slab in our DFT code, with a search for lower electronic states, 2 runs (168 to 194 atoms): 610 to 890 s each on 32 vCPUs (AMD EPYC).", "r²SCAN+rVV10 single point on a slab in our DFT code, with a search for lower electronic states, 2 runs (168 to 194 atoms): 620 to 1,000 s each on 16 vCPUs (AMD EPYC, Intel Xeon).", "optB88-vdW single point on a slab in our DFT code, with a search for lower electronic states, 2 runs (168 to 194 atoms): 242 to 496 s each on 16 vCPUs (AMD EPYC, Intel Xeon).", "RPBE single point on a slab in our DFT code, with a search for lower electronic states, 2 runs (168 to 194 atoms): 130 to 431 s each on 16 vCPUs (AMD EPYC, Intel Xeon).", "rev-vdW-DF2 single point on a slab in our DFT code, with a search for lower electronic states (168 atoms): 192 s on 16 vCPUs (AMD EPYC).", "searches for saddles and their ends with a learned potential, and not DFT (194 atoms): 40 s on one shared H100.", "rev-vdW-DF2 force constants of an adsorbate by finite differences in our DFT code, 5 runs (194 atoms): 4,746 to 8,238 s each on 16 vCPUs (Intel Xeon)."]}